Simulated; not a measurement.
{"what": "One Ar atom of 35 eV hits amorphous SiO₂ with 4.1 Si–CH₃ per nm², along the normal, as an ion from a plasma would", "aimed_at": "a point 0.1 Å from the highest Si atom", "series": "Other records change one of the energy, the projectile, the angle, the aim and the surface.", "method": "Born–Oppenheimer dynamics on r²SCAN forces from plane-wave PAW DFT in VASP, at a cutoff of 400 eV, with the PAW files O_GW_new, Si_GW, H_GW, C_GW_new and Ar_GW, the Γ point, Gaussian smearing of 0.08 eV and no dipole correction. Our script moved the atoms by velocity Verlet, with a varying time step. The slab was relaxed in r²SCAN, to forces of 0.09 eV/Å, and starts at rest, with no thermal or zero-point motion. The Ar arrives as a neutral atom with 35 eV far from the surface, and stands for an ion that has been neutralised on its way in. The atoms at the slab's back are on weak springs, with friction and a mass of at least 16 daltons, so that they take up the shock as a deep solid would. Atoms over 6.8 Å to the side of the first contact have a weaker friction, which takes up what would have spread sideways, unless the projectile has touched them or they're off their sites. Spin-polarised states are tried as atoms come loose. They're also tried every 70 steps while a bond is broken. From 112 fs on, up to 32 more trials come every four steps while a recoil of B, C, N, O, S, Se, Mo or W that has been torn from its bonds has no moment, or has come back with a high spin (when a lower one is tried), and up to 20 of them every ten steps while a bond is broken and there's no spin. A torn recoil counts as loose. If a trial's state is lower, and the atom or group that gains the moment is loose, that gets the difference back as motion, having been pulled back by too high a state. Otherwise the difference is lost. Whatever comes clear of the slab is taken out of the cell, and its energy is corrected for the rest of its way by calculating it and the slab apart. The run ends 60 fs after the last atom had 1 eV or was on its way out, or at a limit of time or steps. It goes on for up to 510 fs after the hardest collision while a halogen, or a projectile heavier than He, is driven in and most of the energy is potential, since it may then rebound. If a bond has changed, an atom other than H is over 2 Å from its place, or the slab has gained or lost an atom, it's then relaxed with its back held, which is a sudden quench.", "surface": "The slab was cut from a glass that the learned potential PET-MAD-S 1.6 quenched from the melt, and that r²SCAN+rVV10 relaxed to zero stress. Its lower part is held, and the cut bonds there are capped with H or OH. That potential chose which silanols to condense, and annealed the top, and r²SCAN+rVV10 then chose among several forms. CH₃ took the place of every silanol's OH, and one Si bears two. This is one patch of 1.5 nm² of one glass, whose sites differ from each other and from other patches'. It has strained small rings, and hollows about 5 Å deep. Its CH₃ are crowded, so taking one off can also release strain. For this impact it was repeated sideways, to 2 times the area. The cell is Si₅₈C₁₂O₁₀₈H₄₈, over 290 Å², and 11.3 Å thick. Here only 38 atoms count as its back, and the rest are free.", "known_errors": "This is one trajectory, and no yield or mean. The first collision changes smoothly with the aim and the energy, but what leaves and what damage stays can change wholly with a shift of a few tenths of an Å, as a real surface's vibrations would bring. The surface is undamaged, where one under a plasma is soon disordered. The electrons stay in their ground state, so an ion's neutralisation energy and any heating of the electrons are left out. Along the part of its path that lies no more than 1 Å outside the slab, Lindhard and Scharff's formula puts the projectile's loss to them at 1.0 eV (3% of its energy), which is only a rough guide for so slow an atom, and ignores the slab's gap, which should lessen it. The usual cells' sizes and frictions were tested with the learned potential NEP89 and a ZBL repulsion, on 780 impacts of Ar at 25 to 75 eV on 13 surfaces, against cells of about 800 to 1,500 atoms, which for the amorphous ones were wider but no deeper. The projectile's fate was the same in 97%, and the energy that it kept differed by a mean 0.4% of the impact's. Where either cell lost an atom off its top, both lost as many in about 70%. The counts of broken bonds differed by 28% of their mean. This sort of impact hasn't been checked against measurements.", "doubts": ["Some of these results are doubtful; see the notes after them."], "depths": "Depths count down from the host's top, which is the highest atom of its own elements in the slab at rest, outside any loose molecule, and are negative above that. Bonds are judged by distance.", "first_atoms_near_the_line_of_flight_in_r²SCAN": [{"atom": "H", "depth_Å": -1.7, "off_the_line_by_Å": 1.28, "bonded_to": "1 C", "its_shortest_bond_Å": 1.1, "Bader_charge_e": 0.07}, {"atom": "C", "depth_Å": -0.78, "off_the_line_by_Å": 1.4, "bonded_to": "1 Si and 3 H", "its_shortest_bond_Å": 1.09, "Bader_charge_e": -0.89}, {"atom": "H", "depth_Å": -1.06, "off_the_line_by_Å": 1.84, "bonded_to": "1 C", "its_shortest_bond_Å": 1.1, "Bader_charge_e": 0.05}, {"atom": "Si", "depth_Å": 0.43, "off_the_line_by_Å": 0.1, "bonded_to": "1 C and 3 O", "its_shortest_bond_Å": 1.63, "Bader_charge_e": 3.09}], "outcome_in_r²SCAN": "The Ar is reflected, and keeps 3.52 eV (10.1% of its energy). Knocked off the top: CH₃. Once relaxed, atoms of the slab that have moved by over 1 Å: 1 Si and 6 H (the deepest began 0.4 Å beneath the host's top), of which 6 took a like atom's place (6 with no change of bonds, as when a group turns). The furthest move is 2.10 Å. Bonds between its remaining atoms that are broken: none. New ones: none.", "the_trajectory_in_r²SCAN": {"fs": 461, "steps": 363, "the_projectile's_greatest_depth_Å": -0.75, "its_closest_approaches_Å": {"C": 1.97, "H": 1.78, "O": 1.79, "Si": 1.51}, "falls_to_a_lower_electronic_state": ["0.40 eV at 80 fs"], "what_came_clear": [{"what": "Ar", "through": "the top", "clear_after_fs": 128, "kinetic_energy_far_away_eV": 3.52, "degrees_from_the_normal": 38, "turned_by_degrees": 142, "cost_of_the_rest_of_its_way_when_taken_out_eV": 0.01}, {"what": "CH₃", "through": "the top", "clear_after_fs": 301, "from_depths_Å": [-0.8, -1.7, -0.4, -1.1], "degrees_from_the_normal": 38, "cost_of_the_rest_of_its_way_when_taken_out_eV": 0.0, "kinetic_energy_of_spinning_and_vibrating_then_eV": 0.38}], "greatest_kinetic_energy_of_one_of_the_slab's_atoms_eV": {"O": {"in_the_trajectory": 7.33, "from_a_head-on_collision_of_two_free_atoms": 28.59}, "Si": {"in_the_trajectory": 6.98, "from_a_head-on_collision_of_two_free_atoms": 33.94}, "C": {"in_the_trajectory": 5.04, "from_a_head-on_collision_of_two_free_atoms": 24.88}, "H": {"in_the_trajectory": 1.05, "from_a_head-on_collision_of_two_free_atoms": 3.36}}, "where_the_energy_is_at_the_end_eV": {"the_motion_of_all_that_left": 4.48, "the_motion_of_all_that_stayed": 8.31, "potential_energy": 12.1, "taken_up_by_friction": 10.68, "lost_in_changes_of_electronic_state": 0.4, "lost_by_the_total's_error": -0.97}, "some_steps": {"columns": ["fs", "the projectile's depth, Å", "its kinetic energy, eV", "its nearest atom, Å", "the slab's kinetic energy, eV", "the potential energy, eV"], "rows": [[1.0, -4.39, 35.01, "H 2.99", 0.0, -0.01], [6.0, -3.75, 34.92, "H 2.42", 0.0, 0.07], [11.0, -3.1, 34.32, "H 1.95", 0.03, 0.63], [16.0, -2.46, 32.09, "H 1.78", 0.56, 2.32], [21.2, -1.83, 27.77, "C 1.98", 2.32, 4.85], [27.9, -1.14, 16.72, "Si 1.64", 6.27, 11.91], [31.7, -0.87, 6.3, "Si 1.51", 11.05, 17.63], [43.0, -0.78, 1.82, "O 2.03", 19.26, 13.83], [60.1, -1.23, 3.41, "O 2.67", 13.57, 17.95], [75.4, -1.72, 3.53, "H 3.15", 10.48, 20.95], [105.6, -2.69, 3.52, "H 2.78", 11.46, 19.31], [121.0, -3.19, 3.53, "H 3.06", 10.86, 19.61], [162.0, null, null, null, 12.27, 17.23], [446.3, null, null, null, 8.29, 12.54]]}}, "the_hardest_collision": {"about": "The step with the greatest force on the projectile, before anything had left. Its potential energy counts from the slab at rest and the projectile far away, and is a single point in each method on r²SCAN's structures.", "fs": 31.7, "depth_Å": -0.87, "nearest_atom": "Si", "distance_Å": 1.51, "r²SCAN_force_eV_per_Å": 47.1, "the_projectile's_kinetic_energy_eV": 6.3, "potential_energy_eV": {"r²SCAN": 17.63, "r²SCAN+rVV10": 17.48, "PBEsol": 16.92, "RPBE": 18.3}, "the_methods'_spread": "1.38 eV, which is 4% of the impact's energy"}, "afterwards": {"about": "The slab was relaxed in r²SCAN to forces of 0.07 eV/Å, which can leave a few tenths of an eV of strain. The lasting energy is that of this slab, and of each atom or group that was taken out, relaxed and at rest, over the untouched slab's and the free projectile's. The other methods' are single points on r²SCAN's structures.", "lasting_energy_eV (negative is downhill)": {"r²SCAN": 3.86, "r²SCAN+rVV10": 3.92, "PBEsol": 4.18, "RPBE": 3.58}, "methods_on_its_sign": "they agree", "starting_places_with_no_like_atom_within_1_Å": "1 Si, 1 C and 3 H", "net_moment_before_and_after_μB": [0.0, 1.0], "the_furthest_moves_of_over_1_Å": ["H from -4.68 0.48 0.18 to -5.22 -1.53 0.00", "H from -0.35 -6.60 1.30 to 0.98 -5.49 0.19", "H from -0.23 -4.85 1.04 to 0.06 -6.73 1.06", "H from 0.97 -5.95 0.33 to -0.41 -5.02 1.18", "H from -4.06 -0.67 1.36 to -4.94 0.21 0.11", "H from -5.13 -1.22 0.05 to -4.22 -0.87 1.32", "Si from -0.09 -0.03 -0.43 to -0.78 1.03 -1.36"]}, "starting_structure": {"about": "36 atoms at and beneath the first contact, relaxed in r²SCAN. All places are in Cartesian Å, with x and y from the aim, and z from the host's top. The line of flight crosses x = y = 0 at z = -0.43.", "cell": [[11.864, 12.041, 0.0], [-12.232, 12.041, 0.0], [0.0, 0.0, 25.3]], "r²SCAN_gap_on_these_k-points_eV": 6.16, "atoms": ["H -0.06 -1.28 1.70", "H -4.06 -0.67 1.36", "H -3.61 -3.10 1.21", "H 1.56 -0.99 1.06", "H -0.23 -4.85 1.04", "C 0.54 -1.29 0.78", "H 0.58 -2.31 0.40", "H -1.70 -2.71 0.37", "C -4.31 -0.54 0.30", "H -4.68 0.48 0.18", "H -5.13 -1.22 0.05", "O 0.73 1.33 0.00", "O -1.69 0.29 -0.42", "Si -0.09 -0.03 -0.43", "O 2.87 2.91 -0.53", "C -1.95 -2.43 -0.66", "H -3.12 3.70 -0.72", "H -4.33 2.42 -0.72", "Si -2.85 -0.83 -0.80", "Si 1.79 1.86 -1.09", "H -2.51 -3.22 -1.13", "H -1.03 -2.36 -1.23", "O -1.03 4.52 -1.58", "O 2.57 0.53 -1.67", "O 0.27 -0.42 -2.02", "O -0.70 -4.89 -2.05", "O 0.93 2.65 -2.21", "O -3.37 -0.74 -2.36", "Si 0.03 3.92 -2.67", "Si 1.76 -0.48 -2.69", "O 2.26 -2.04 -2.81", "Si -3.77 0.37 -3.44", "O -2.43 1.27 -3.67", "O 0.29 -3.42 -3.87", "O -0.71 3.33 -3.98", "O 1.94 0.21 -4.17"]}, "notes_on_the_results": {"doubts": ["The total energy rose by up to 0.97 eV (3% of the impact's energy)."]}, "run_times": ["r²SCAN relaxation in VASP, 2 runs (226 atoms): 3,784 to 5,189 s each on 32 vCPUs (AMD EPYC).", "single points of a free atom or molecule in VASP, in several spin states (r²SCAN), 2 runs (1 to 4 atoms): 32 to 59 s each on 16 vCPUs (AMD EPYC).", "a leg of a r²SCAN trajectory in VASP, 13 runs (227 atoms): 7,279 to 7,736 s each on 32 vCPUs (AMD EPYC, Intel Xeon).", "single points in VASP (r²SCAN, r²SCAN+rVV10, PBEsol, RPBE), 3 runs (222 to 227 atoms): 791 to 1,587 s each on 32 vCPUs (AMD EPYC, Intel Xeon).", "single points of a free atom or molecule in VASP, in several spin states (r²SCAN, r²SCAN+rVV10, PBEsol, RPBE), 2 runs (1 to 4 atoms): 54 to 122 s each on 16 vCPUs (AMD EPYC, Intel Xeon).", "r²SCAN relaxation in VASP, after an impact, 2 runs (222 atoms): 2,244 to 14,841 s each on 32 vCPUs (Intel Xeon).", "r²SCAN relaxation in VASP, after an impact (4 atoms): 94 s on 4 vCPUs (Intel Xeon).", "r²SCAN single point in VASP, with Bader's charges by critic2 (226 atoms): 591 s on 32 vCPUs (Intel Xeon)."]}